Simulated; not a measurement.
{"formula": "Ag2TeS3", "space_group": "Cc", "property": "vacancy", "of": {"defect": "Ag vacancy", "site": ["Ag", "4a", 0.004, 0.2808, 0.455], "charge": 0}, "method": {"name": "r²SCAN supercell, relaxed in a fixed cell", "program": "dft", "known_error": "In 25 pure metals the vacancy's energy was 0.3 eV from the measured one on average and up to 1.1 eV off, and five vacancies other than O's in compounds with a gap were 0.2 to 1.1 eV too low; no alloy or metallic compound was checked, and of magnetic compounds only two oxides, whose O vacancies were 0.3 and 0.9 eV too high."}, "notes": ["It is in a supercell of 60 atoms that repeats every 11.5 Å.", "In the compound the chemical potential of Ag is at most its element's, and wherever it is lower, the vacancy costs less by as much.", "This functional tends to spread holes that may really be localised, with a distortion and a deep level, and no starting structure was made to localise a single one.", "Only the neutral defect was calculated, though in a crystal with a gap a charged one may cost less.", "An element's sites are numbered in the order in which the structure lists them.", "The values leave out spin–orbit coupling.", "The remaining notes are on the crystal's structure and ground state.", "r²SCAN puts Cu's and Ag's filled d levels too high, so such a compound's gap is typically 0.6 to 1.1 eV too narrow, and can close."], "caution": "Some of these results are doubtful; see the notes after them.", "values": {"formation_energy_with_its_atom_put_in_its_element_eV": 1.06, "the_same_with_no_atom_moved_eV": 1.18, "element_as": "fcc Ag (space group Fm-3m)", "change_of_net_moment_muB": null}, "structure": {"cell": {"a": 6.832, "b": 11.562, "c": 7.987, "beta": 115.79}, "sites": [["Ag", "4a", 0, 0.0499, 0], ["Ag", "4a", 0.004, 0.2808, 0.455], ["Te", "4a", 0.0149, 0.3954, 0.9857], ["S", "4a", 0.2308, 0.2287, 0.1007], ["S", "4a", 0.2598, 0.4601, 0.6801], ["S", "4a", 0.281, 0.128, 0.6375]], "relaxed_in": "r²SCAN", "starting_structure": "a measured one from the Crystallography Open Database"}, "ground_state": {"method": "r²SCAN", "program": "dft", "energy_above_hull_meV_per_atom": 0, "magnetic_order": "none"}, "notes_on_the_results": {"notes": ["Of the sites that DFT relaxed, the cheapest is Ag2.", "Relaxing moves the nearest atoms: 4 S by between 0.13 Å inwards and 0.05 Å outwards.", "It has no moment in this cell, where both spins share an odd number of electrons equally, though a lone vacancy would have at least one unpaired. The crystal's gap in r²SCAN is 1.58 eV, and the vacancy leaves 1.0 holes in the valence band or near it. Electrons or holes crowd the band of so small a cell, and an estimate of that, 0.04 eV, has been taken off the energy.", "A learned potential (PET-OMat) gave DFT its first guesses, and found no other low minimum by pushing the atoms around this vacancy. Also relaxed: Ag1, 0.04 eV higher (its largest move is Ag's 0.15 Å)."]}, "run_times": {"this_property": ["The learned potential PET-OMat, relaxations of a supercell with a vacancy (59 atoms, 2 defect positions): 40 s on 16 vCPUs (AMD EPYC).", "r²SCAN relaxation in a fixed cell, 3 runs (6 k-points, 5 steps): from 21 s to 59 s (both of those: 59 atoms) on 16 vCPUs, summing to 2.2 min.", "r²SCAN single point, 8 runs (59 atoms): from 22 s (6 k-points) to 95 s (18 k-points) on 16 vCPUs, summing to 6.8 min.", "r²SCAN single point, 2 runs (12 atoms): 14 s (30 k-points) and 29 s (90 k-points) on 4 vCPUs (Intel Xeon).", "Together these used 2.6 vCPU-hours.", "Its runs, timed or not, include those on the perfect crystal, but not any shared ones behind its element's energy."]}}